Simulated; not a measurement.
{"film": "amorphous TiO₂", "gas": "N₂", "method": "Plane-wave PAW DFT in VASP 6.6.1, at Γ, in fixed periodic cells with one neutral molecule or atom of the gas. The learned potential PET-MAD-S 1.6, with D3, proposed the sites and paths, and chose the optimiser's steps. Any structure here was then relaxed on r²SCAN+rVV10's own forces, with a cutoff of 400 eV and VASP's standard PAW datasets for most non-metals. Those settings also gave the vibrations, and leave multiple bonds such as N₂'s about 1% too long. Energies are single points at those structures, with more accurate datasets and a cutoff of 600 eV, in r²SCAN+rVV10, rev-vdW-DF2, PBE0-D3(BJ) and r²SCAN. The last lacks long-range dispersion, and any of them may prefer another site or path than the first's. Spin is assumed to be absent. Energies have no zero-point or thermal term, unless they say so.", "cells": "The film is modelled by 6 periodic cells, with no surface, which were chosen from 8 for a low energy and a wide gap. First the learned potential PET-MAD-S 1.6 quenched them from the melt at a median of about 50 K/ps, with springs to keep hot anions from pairing. r²SCAN, in an earlier build of our DFT code, then aged each by keeping whichever of over 100 local disturbances lowered it, and r²SCAN+rVV10 relaxed it to zero stress. This case tried 5 of them, with their atoms relaxed again in VASP.", "check_against_measurements": "This case has no verdict of its own. r²SCAN+rVV10's medians, with zero-point energy, were compared with measurements by marks that were set beforehand. For He, Ne, H₂, O₂, Ar and N₂ in plain, melt-quenched amorphous SiO₂ they're 0.07 eV from silica glass's heats of solution on average, and five bind too strongly. That passes the mark of 0.1 eV, but is 64% of their mean size, so it shows little more than that they're small. SiO₂ of ordinary density that was built by bond switching does the same.", "known_errors": "These are in r²SCAN+rVV10, with percentages of the values' mean size. A case's cells scatter by 0.12 eV (33%) on average, as a standard deviation, so a median of five is itself rough. In cells of 22 films, nearly all of light elements, eight k-points, relaxing at the final settings, or single points in a second code (our DFT code) each moved the value by at most 0.006 eV (under 2%) on average, as did eight copies of the cell with one molecule, in the learned potential. A harder search from another seed found a site more than 0.05 eV lower in 1 of 30 cells, by 0.38 eV (57% of that one).", "film_alone": {"atoms_in_a_cell": {"O": 72, "Ti": 36}, "density_g_per_cm3": 3.84, "median_gap_at_Γ_eV": {"r²SCAN+rVV10": 3.0, "rev-vdW-DF2": 2.62, "PBE0-D3(BJ)": 4.96, "r²SCAN": 2.99}}, "definitions": "A cell's energy of solution is that of moving one molecule or atom from the vacuum to the lowest site found in that cell, and is negative where it binds. The gas has to stay whole, with no new covalent bond, though it may bind to a metal's ion, and H₂O, NH₃, HF and H₂ to any cation. The potential relaxed it from dozens of starts in each cell, and r²SCAN+rVV10 from the lowest few of those. A real film also has rare sites that cells so small lack, which could hold the first of a gas more tightly. The gas's vibrations are harmonic, with the film held. One whose force constant is negative or under 0.05 eV/Å² is listed as soft, and is raised to that wherever it's used. The film's strain energy is that of its atoms as they stand, with the gas taken away, minus the relaxed film's. Two of the film's atoms count as bonded up to 0.33 Å beyond their covalent radii's sum, but not a metal to a metal, Si or Ge, nor two cations that only share an edge. A bond is listed as broken or made only if their distance also changes by more than 0.5 Å.", "cells_with_a_value": 5, "free_gas_in_r²SCAN+rVV10": {"bonds_Å": [1.111], "wavenumbers_per_cm": [2500]}, "median_energy_of_solution_eV": {"r²SCAN+rVV10": 1.07, "rev-vdW-DF2": 1.23, "PBE0-D3(BJ)": 1.07, "r²SCAN": 1.43}, "methods_with_dispersion_agree": {"on_the_sign": true, "spread_eV": 0.16, "as_a_percent_of_r²SCAN+rVV10's": 15}, "r²SCAN+rVV10's_median_with_the_gas's_zero-point_energy_eV": 1.13, "by_cell": {"cell 1": {"energy_above_the_free_gas_eV": {"r²SCAN+rVV10": 0.77, "rev-vdW-DF2": 0.97, "PBE0-D3(BJ)": 0.79, "r²SCAN": 1.14}, "r²SCAN+rVV10": {"zero-point_energy_above_the_free_gas's_eV": 0.06, "gas's_wavenumbers_per_cm": [100, 150, 170, 240, 280, 2500], "gas's_bonds_Å": [1.11], "nearest_contacts_Å": "N···O 2.40, N···O 2.57, N···O 2.73, N···O 2.75, N···Ti 2.79, N···O 2.80", "gas's_Bader_charge": -0.04, "from_its_centre_to_the_untouched_film's_nearest_atom_Å": 1.77, "film's_largest_move_Å": "O 1.02", "film's_strain_energy_eV": 0.52, "film's_bonds_changed": {"broken": {"Ti–O": 2}, "made": {"Ti–O": 2}}, "gas's_atoms_from_its_centre_Å": "N -0.13 0.49 0.22; N 0.13 -0.49 -0.22", "film's_atoms_within_4_Å_of_that_centre": "O -0.59 0.00 -2.45; O 0.74 -1.18 2.18; O -1.96 -0.59 2.04; O 2.01 2.13 -0.17; O -2.78 1.24 0.22; O 1.23 1.45 2.46; Ti -0.48 -1.76 -2.63; O 2.94 0.07 -1.56; Ti -0.21 -0.19 3.32; O -0.33 3.18 0.98; O 2.18 -2.56 0.14; O -1.05 -3.02 1.20; Ti 2.36 -1.82 1.79; O -0.62 -3.18 -1.33; O 1.39 -2.19 -2.45; O -1.43 2.82 -1.69; Ti -1.51 1.44 -3.02; O 3.28 -0.17 1.65; Ti 3.00 1.62 1.44; Ti -2.96 1.03 2.13; O -1.21 1.50 3.34; Ti -2.25 3.18 -0.05; Ti 1.29 -3.57 -1.00; Ti 1.11 3.80 0.08; Ti 0.10 2.72 2.91"}}, "cell 2": {"energy_above_the_free_gas_eV": {"r²SCAN+rVV10": 0.32, "rev-vdW-DF2": 0.47, "PBE0-D3(BJ)": 0.31, "r²SCAN": 0.68}, "r²SCAN+rVV10": {"zero-point_energy_above_the_free_gas's_eV": 0.05, "gas's_wavenumbers_per_cm": [70, 170, 200, 200, 220, 2480], "gas's_bonds_Å": [1.113], "nearest_contacts_Å": "N···O 2.66, N···O 2.69, N···O 2.71, N···O 2.77, N···O 2.86, N···O 2.91", "gas's_Bader_charge": -0.05, "from_its_centre_to_the_untouched_film's_nearest_atom_Å": 2.51, "film's_largest_move_Å": "O 0.23", "film's_strain_energy_eV": 0.15, "film's_bonds_changed": "none", "gas's_atoms_from_its_centre_Å": "N 0.22 -0.47 0.19; N -0.22 0.47 -0.19", "film's_atoms_within_4_Å_of_that_centre": "O -1.37 0.25 2.34; O -2.34 -1.42 -0.67; O 2.65 -0.23 -0.93; O -0.83 -0.04 -2.73; O 2.17 1.06 1.72; O 1.45 2.61 -0.06; O 0.26 -2.44 -1.97; Ti -1.49 -1.69 -2.23; Ti 2.89 1.41 -0.11; O 1.30 -1.21 2.82; O -2.13 2.58 0.64; Ti -2.52 -2.21 0.94; Ti -0.37 -0.93 3.35; O -0.95 -3.44 0.32; Ti -1.99 1.89 2.32; O -0.21 2.74 2.55; O -1.50 -2.28 2.57; O -1.56 2.72 -2.21; Ti 1.54 2.91 2.03; O -3.39 1.23 -1.44; Ti -2.40 1.17 -2.95"}}, "cell 3": {"energy_above_the_free_gas_eV": {"r²SCAN+rVV10": 1.22, "rev-vdW-DF2": 1.3, "PBE0-D3(BJ)": 1.38, "r²SCAN": 1.61}, "r²SCAN+rVV10": {"zero-point_energy_above_the_free_gas's_eV": 0.08, "gas's_wavenumbers_per_cm": [190, 190, 220, 250, 410, 2490], "gas's_bonds_Å": [1.11], "nearest_contacts_Å": "N···Ti 2.36, N···O 2.38, N···O 2.41, N···O 2.48, N···O 2.60, N···O 2.71", "gas's_Bader_charge": -0.08, "from_its_centre_to_the_untouched_film's_nearest_atom_Å": 2.24, "film's_largest_move_Å": "O 0.51", "film's_strain_energy_eV": 0.62, "part_of_that_which_stays_once_the_film_is_relaxed_without_the_gas_eV": 0.07, "film's_bonds_changed": {"broken": {"Ti–O": 1}, "made": {"Ti–O": 2}}, "gas's_atoms_from_its_centre_Å": "N 0.34 -0.22 0.38; N -0.34 0.22 -0.38", "film's_atoms_within_4_Å_of_that_centre": "O 0.33 1.80 1.81; O -0.72 -2.49 -0.34; O 2.04 -0.36 -1.72; O -0.88 -0.80 -2.46; O -2.05 1.90 -0.10; Ti -2.03 0.84 -1.90; O 0.89 2.84 -0.58; O 2.84 1.12 0.22; O -2.92 -0.67 -0.88; Ti -0.50 3.04 0.61; O 0.40 -2.29 2.16; O -2.25 -1.19 1.95; Ti 0.96 -1.42 -2.78; Ti 2.30 1.08 2.06; Ti -1.25 -2.78 1.46; O -0.86 2.05 -2.54; Ti 3.29 -0.77 -0.24; O 2.83 -0.79 1.69; Ti -2.09 -2.34 -1.43; O 2.50 -2.48 -0.11; O 1.21 0.32 3.42; O -2.27 1.36 2.62; Ti 2.11 -2.63 1.84; Ti 2.76 2.50 -1.13; Ti -0.44 1.57 3.54; O 1.04 -3.06 -2.26"}}, "cell 4": {"energy_above_the_free_gas_eV": {"r²SCAN+rVV10": 1.07, "rev-vdW-DF2": 1.23, "PBE0-D3(BJ)": 1.07, "r²SCAN": 1.43}, "r²SCAN+rVV10": {"zero-point_energy_above_the_free_gas's_eV": 0.07, "gas's_wavenumbers_per_cm": [90, 120, 240, 280, 370, 2460], "gas's_bonds_Å": [1.114], "nearest_contacts_Å": "N···O 2.34, N···O 2.38, N···O 2.53, N···O 2.59, N···O 2.75, N···O 2.78", "gas's_Bader_charge": -0.07, "from_its_centre_to_the_untouched_film's_nearest_atom_Å": 2.21, "film's_largest_move_Å": "O 0.41", "film's_strain_energy_eV": 0.47, "film's_bonds_changed": "none", "gas's_atoms_from_its_centre_Å": "N -0.04 0.36 0.42; N 0.04 -0.36 -0.42", "film's_atoms_within_4_Å_of_that_centre": "O -2.39 0.70 0.46; O 2.13 0.56 1.26; O 0.32 -2.58 0.76; Ti -2.69 -0.35 -1.00; O -1.75 0.63 -2.26; O 1.45 2.35 -1.04; O 1.43 -0.18 -2.60; O -2.14 -2.07 -0.69; O 0.95 -1.03 2.90; Ti 2.55 2.06 0.28; Ti -0.24 0.05 -3.30; Ti 2.65 -1.00 1.90; O 2.93 -1.80 0.11; O -1.72 3.06 -0.73; Ti -2.48 2.47 0.79; O -1.73 -2.41 2.13; O -1.78 0.24 3.21; Ti -1.20 -3.58 0.28; O -0.72 -1.80 -3.35; Ti 1.92 -3.39 0.23; O -0.10 2.09 -3.32; Ti -0.08 0.17 3.92; O 3.75 0.91 -1.01; Ti 0.06 -2.81 2.84"}}, "cell 5": {"energy_above_the_free_gas_eV": {"r²SCAN+rVV10": 1.17, "rev-vdW-DF2": 1.31, "PBE0-D3(BJ)": 1.22, "r²SCAN": 1.54}, "r²SCAN+rVV10": {"zero-point_energy_above_the_free_gas's_eV": 0.07, "gas's_wavenumbers_per_cm": [160, 200, 250, 260, 330, 2470], "gas's_bonds_Å": [1.112], "nearest_contacts_Å": "N···Ti 2.43, N···O 2.46, N···O 2.48, N···O 2.52, N···O 2.64, N···O 2.64", "gas's_Bader_charge": -0.08, "from_its_centre_to_the_untouched_film's_nearest_atom_Å": 2.07, "film's_largest_move_Å": "O 0.44", "film's_strain_energy_eV": 0.54, "film's_bonds_changed": "none", "gas's_atoms_from_its_centre_Å": "N -0.41 -0.37 -0.04; N 0.41 0.37 0.04", "film's_atoms_within_4_Å_of_that_centre": "O 1.62 -1.36 1.30; O 1.13 0.27 -2.37; O -2.78 0.29 -0.32; O -0.47 2.27 1.64; O -1.41 -0.44 2.49; Ti 0.34 -1.31 2.57; O -1.13 2.14 -1.64; Ti -2.35 -1.72 -0.62; O -1.81 -0.83 -2.23; Ti -0.58 3.07 -0.04; O -1.09 -2.92 -0.25; O 1.13 2.77 -0.92; Ti 0.54 1.89 -2.65; O 0.19 -2.21 -2.70; Ti -2.59 0.94 -2.25; O 2.29 -2.44 -1.44; O 1.07 0.37 3.48; O 3.24 1.25 1.27; Ti 2.59 -2.61 0.47; O -0.47 -2.86 2.40; Ti -3.35 1.36 1.11; Ti 0.14 1.97 3.29; Ti 0.33 -3.54 -1.45; Ti 2.03 -1.29 -3.03; O -2.58 3.04 0.30"}}}, "run_times": ["r²SCAN+rVV10 relaxation and vibrations of the free gas, in VASP (2 atoms): 443 s on 16 vCPUs (Intel Xeon).", "single points in r²SCAN+rVV10, then rev-vdW-DF2, then r²SCAN, then PBE0-D3(BJ), in VASP, 16 runs (2 to 110 atoms): 156 to 9,975 s each on 16 vCPUs (AMD EPYC, Intel Xeon).", "r²SCAN+rVV10 relaxation of the film alone, in VASP, 14 runs (108 atoms): 381 to 3,308 s each on 16 vCPUs (AMD EPYC, Intel Xeon).", "the search for sites and paths with the learned potential PET-MAD-S 1.6, 5 runs (110 atoms): 6,511 to 10,894 s each on 16 vCPUs (AMD EPYC, Intel Xeon).", "r²SCAN+rVV10 relaxation of the gas at a site, in VASP, 12 runs (110 atoms): 363 to 1,092 s each on 16 vCPUs (AMD EPYC, Intel Xeon).", "r²SCAN+rVV10 search for the saddle at a top, in VASP, 56 runs (110 atoms): 655 to 12,844 s each on 16 vCPUs (AMD EPYC, Intel Xeon).", "r²SCAN+rVV10 relaxations from both sides of the highest top, in VASP, 5 runs (110 atoms): 2,274 to 6,629 s each on 16 vCPUs (AMD EPYC, Intel Xeon).", "single points in r²SCAN+rVV10, in VASP, 10 runs (108 atoms): 465 to 1,242 s each on 16 vCPUs (AMD EPYC, Intel Xeon).", "r²SCAN+rVV10 vibrations of the gas in the held film, in VASP, 10 runs (110 atoms): 1,236 to 2,580 s each on 16 vCPUs (AMD EPYC, Intel Xeon)."]}